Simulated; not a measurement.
{"material": "VZn₃ on ZnTe(001)", "family": "metallic compounds on III–V and II–VI semiconductors", "design": {"semiconductor": "ZnTe", "face": "(001)", "contact": "VZn3"}, "name": "VZn₃ on ZnTe(001)", "semiconductor": "ZnTe", "semiconductor_face": "(001)", "contact": "VZn3", "contact_structure": "relaxed from COD 1527225", "contact_space_group": "Pm-3m", "spin": "none, so any magnetic order is left out", "terminating_element": null, "segregated_element": null, "method": "Periodic cells of alternating semiconductor and contact, each with two interfaces and its own orientation of the contact, which takes the strain. The learned potential PET-MAD chose each cell's endings and arrangement. Our DFT code then relaxed all but the semiconductor's middle in r²SCAN (PAW, 480 eV). A barrier joins r²SCAN's Fermi level to the bulk's HSE06 band edges through the electrostatic potential in that middle, with spin–orbit coupling in the valence edge. It and the interface energy are means of the cell's two interfaces. The interface energy is against the bulk semiconductor and the strained contact, whose strain energy is the learned potential's, at the chemical potentials given, which are in the middle of any range that is left free, and against the pure element for any added atoms. That with no reservoir has each cell at the potentials that favour it least, of those that the two crystals allow. A relaxation has settled once its forces are under 0.12 eV/Å and the next step promises under 0.03 eV, or once they are under 0.35 eV/Å and two steps have gained under 0.03 eV.", "check_against_measurements": {"summary": "This method failed its comparison with measurements on such contacts. Against 47 published barriers of cleanly laid contacts on III–V crystals, nearly all pure metals and two on an antimony-covered face, it was 0.30 eV off (root mean square), and 0.19 eV too low on average. The difference between two contacts on one crystal was 0.22 eV off, which is worse than the 0.17 eV of predicting none, though the difference between two semiconductors under one metal did beat that. These compounds, the ordered alloys and interface energies are unchecked. So these values are this method's, and aren't known to be a real contact's.", "properties": {}}, "notes": ["with one cell, the barrier is that of the arrangement found, and another search could give a different one", "every interface is clean and at 0 K; the search lets the outer 3 to 4 Å of each crystal mix, which for a reactive metal can take up most or all of the contact, as that may be only 11 Å thick", "the search is short and can miss the lowest arrangement, and the barriers have no image lowering or band bending", "the k-mesh is shifted to leave out the zone's centre, so states at a band's very edge aren't sampled; a negative barrier means that the Fermi level lies in the band, and its size is rough", "VASP supplied the band edges' small steps from the k-mesh to the true extrema, and the spin–orbit shift", "the comparison with measurements above has no II–VI crystal; in a separate one, electron barriers on ZnS, ZnTe and CdTe were nearly 0.4 eV too low"], "electron_barrier_eV": 1.39, "hole_barrier_eV": 0.57, "hse06_band_gap_eV": 1.96, "interface_energy_J_per_m2": 0.99, "interface_energy_with_no_reservoir_J_per_m2": 1.02, "values_are": "means over the cells", "cells_without_a_result": 0, "barrier_standard_error_eV": 0.14, "barrier_standard_error_is": "from the 0.14 eV by which such a contact's cells usually scatter", "chemical_potentials_against_the_elements_eV": {"Zn": -0.06, "Te": -1.08, "V": -0.17}, "cells": [{"contact_face": "(100)", "contact_strains_percent": [2.3, 2.3], "area_angstrom2": 74.8, "formula": "Te32V15Zn83", "electron_barrier_eV": 1.39, "hole_barrier_eV": 0.57, "interface_energy_J_per_m2": 0.99, "k_mesh": [4, 4, 1], "largest_force_eV_per_angstrom": 0.043, "relaxation_settled": true, "thickest_mixed_layer_angstrom": 0.0, "contact_atoms": 70, "contact_atoms_over_3.6_angstrom_from_the_semiconductors": 52, "structure_from_the_learned_potential": {"lattice_angstrom": [[8.647, 0.0, 0.0], [0.0, 8.647, 0.0], [-3.044, 3.898, 37.085]], "species": ["V", "V", "V", "V", "Zn", "Zn", "Zn", "Zn", "V", "Zn", "Zn", "Zn", "Zn", "Zn", "Zn", "Zn", "Zn", "Zn", "Zn", "Zn", "Te", "Te", "Te", "Te", "Zn", "Zn", "Zn", "Zn", "Te", "Te", "Te", "Te", "Zn", "Zn", "Zn", "Zn", "Te", "Te", "Te", "Te", "Zn", "Zn", "Zn", "Zn", "Te", "Te", "Te", "Te", "Zn", "Zn", "Zn", "Zn", "Te", "Te", "Te", "Te", "Zn", "Zn", "Zn", "Zn", "Te", "Te", "Te", "Te", "Zn", "Zn", "Zn", "Zn", "Te", "Te", "Te", "Te", "Zn", "Zn", "Zn", "Zn", "Te", "Te", "Te", "Te", "Zn", "Zn", "Zn", "Zn", "Zn", "Zn", "Zn", "Zn", "Zn", "Zn", "Zn", "V", "Zn", "Zn", "Zn", "Zn", "V", "V", "V", "V", "Zn", "Zn", "Zn", "Zn", "Zn", "Zn", "Zn", "Zn", "Zn", "Zn", "V", "V", "V", "V", "V", "Zn", "Zn", "Zn", "Zn", "Zn", "Zn", "Zn", "Zn", "Zn", "Zn", "Zn", "Zn", "Zn", "Zn", "Zn"], "cartesian_positions_angstrom": [[6.078, 3.006, -14.176], [2.583, 1.284, -14.176], [0.877, 4.729, -14.135], [7.784, 8.212, -14.133], [3.441, 3.915, -14.097], [6.903, 5.614, -14.087], [1.756, 7.328, -14.084], [5.219, 0.377, -14.094], [4.333, 6.471, -14.051], [0.005, 2.147, -14.01], [4.327, 2.143, -12.465], [0.009, 6.465, -12.394], [5.22, 4.69, -12.308], [3.442, 8.238, -12.304], [7.851, 3.927, -12.279], [0.807, 0.366, -12.277], [6.845, 1.403, -12.265], [1.812, 2.892, -12.265], [2.628, 5.626, -12.175], [6.042, 7.318, -12.165], [6.705, 4.771, -9.95], [1.956, 8.2, -9.94], [6.272, 0.21, -9.937], [2.377, 4.102, -9.942], [8.46, 8.625, -8.412], [4.124, 0.036, -8.409], [4.528, 4.292, -8.419], [0.192, 4.346, -8.409], [4.325, 6.485, -6.908], [4.324, 2.166, -6.865], [0.001, 6.486, -6.855], [0.001, 2.162, -6.917], [6.486, 2.162, -5.35], [6.486, 6.486, -5.35], [2.162, 2.162, -5.35], [2.162, 6.486, -5.35], [6.486, 4.324, -3.822], [6.486, 8.647, -3.822], [2.162, 4.324, -3.822], [2.162, 8.647, -3.822], [0.0, 0.0, -2.293], [0.0, 4.324, -2.293], [4.324, 0.0, -2.293], [4.324, 4.324, -2.293], [0.0, 2.162, -0.764], [0.0, 6.486, -0.764], [4.324, 2.162, -0.764], [4.324, 6.486, -0.764], [2.162, 6.486, 0.764], [2.162, 2.162, 0.764], [6.486, 6.486, 0.764], [6.486, 2.162, 0.764], [2.162, 8.647, 2.293], [2.162, 4.324, 2.293], [6.486, 8.647, 2.293], [6.486, 4.324, 2.293], [4.324, 4.324, 3.822], [4.324, 0.0, 3.822], [8.647, 4.324, 3.822], [8.647, 0.0, 3.822], [4.324, 6.486, 5.35], [4.324, 2.162, 5.35], [8.647, 6.486, 5.35], [8.647, 2.162, 5.35], [6.488, 2.143, 6.865], [6.483, 6.504, 6.866], [2.166, 2.179, 6.87], [2.157, 6.463, 6.87], [6.479, 4.323, 8.359], [2.162, 8.644, 8.374], [6.487, 0.001, 8.433], [2.156, 4.321, 8.445], [8.606, 4.517, 9.924], [4.349, 4.123, 9.928], [4.283, 8.436, 9.931], [0.042, 0.205, 9.933], [4.775, 6.263, 11.46], [8.193, 2.379, 11.462], [4.098, 1.938, 11.46], [0.221, 6.702, 11.459], [5.63, 1.701, 13.693], [7.324, 6.933, 13.687], [2.902, 2.516, 13.788], [1.4, 6.114, 13.79], [3.928, 5.127, 13.798], [0.377, 3.509, 13.803], [4.704, 7.751, 13.822], [8.245, 0.883, 13.822], [6.474, 4.318, 13.905], [2.151, 8.64, 13.972], [2.153, 4.318, 15.534], [6.475, 8.639, 15.57], [3.918, 0.88, 15.61], [0.385, 7.754, 15.61], [7.332, 2.57, 15.603], [5.618, 6.066, 15.606], [8.214, 5.188, 15.65], [4.736, 3.447, 15.65], [3.012, 6.892, 15.692], [1.293, 1.738, 15.693], [0.424, 3.468, 17.467], [5.624, 1.714, 17.46], [2.155, -0.01, 17.462], [7.331, 6.92, 17.464], [3.88, 5.169, 17.472], [1.283, 6.033, 17.479], [6.477, 4.316, 17.453], [3.022, 2.601, 17.472], [8.187, 0.846, 17.46], [4.76, 7.786, 17.466], [8.202, 5.178, 19.308], [4.751, 3.444, 19.299], [1.285, 1.72, 19.276], [6.477, 8.645, 19.315], [3.017, 6.912, 19.3], [2.151, 4.315, 19.314], [7.34, 2.587, 19.302], [3.882, 0.859, 19.303], [0.419, 7.778, 19.303], [5.61, 6.047, 19.292], [0.433, 3.433, 21.137], [5.612, 1.724, 21.155], [2.143, 0.008, 21.134], [7.328, 6.911, 21.13], [3.897, 5.179, 21.125], [1.287, 6.046, 21.139], [6.462, 4.316, 21.134], [3.007, 2.574, 21.139], [8.217, 0.871, 21.142], [4.756, 7.773, 21.134]]}, "structure_relaxed_in_r2scan": {"lattice_angstrom": [[8.647, 0.0, 0.0], [0.0, 8.647, 0.0], [-3.041, 3.898, 37.131]], "species": ["V", "V", "V", "V", "Zn", "Zn", "Zn", "Zn", "V", "Zn", "Zn", "Zn", "Zn", "Zn", "Zn", "Zn", "Zn", "Zn", "Zn", "Zn", "Te", "Te", "Te", "Te", "Zn", "Zn", "Zn", "Zn", "Te", "Te", "Te", "Te", "Zn", "Zn", "Zn", "Zn", "Te", "Te", "Te", "Te", "Zn", "Zn", "Zn", "Zn", "Te", "Te", "Te", "Te", "Zn", "Zn", "Zn", "Zn", "Te", "Te", "Te", "Te", "Zn", "Zn", "Zn", "Zn", "Te", "Te", "Te", "Te", "Zn", "Zn", "Zn", "Zn", "Te", "Te", "Te", "Te", "Zn", "Zn", "Zn", "Zn", "Te", "Te", "Te", "Te", "Zn", "Zn", "Zn", "Zn", "Zn", "Zn", "Zn", "Zn", "Zn", "Zn", "Zn", "V", "Zn", "Zn", "Zn", "Zn", "V", "V", "V", "V", "Zn", "Zn", "Zn", "Zn", "Zn", "Zn", "Zn", "Zn", "Zn", "Zn", "V", "V", "V", "V", "V", "Zn", "Zn", "Zn", "Zn", "Zn", "Zn", "Zn", "Zn", "Zn", "Zn", "Zn", "Zn", "Zn", "Zn", "Zn"], "cartesian_positions_angstrom": [[6.057, 3.013, -14.171], [2.596, 1.286, -14.166], [0.865, 4.743, -14.122], [7.797, 8.203, -14.119], [3.444, 3.912, -14.127], [6.909, 5.62, -14.124], [1.746, 7.324, -14.121], [5.213, 0.385, -14.13], [4.328, 6.47, -14.064], [0.006, 2.149, -14.06], [4.33, 2.148, -12.453], [0.005, 6.472, -12.367], [5.223, 4.719, -12.305], [3.432, 8.223, -12.305], [7.812, 3.922, -12.292], [0.84, 0.378, -12.286], [6.853, 1.372, -12.287], [1.806, 2.927, -12.281], [2.631, 5.626, -12.15], [6.031, 7.318, -12.149], [6.718, 4.757, -9.934], [1.93, 8.205, -9.93], [6.268, 0.226, -9.932], [2.379, 4.089, -9.93], [8.444, 8.616, -8.412], [4.112, 0.037, -8.423], [4.536, 4.289, -8.424], [0.203, 4.351, -8.411], [4.324, 6.486, -6.909], [4.324, 2.163, -6.86], [-0.0, 6.484, -6.844], [0.0, 2.16, -6.916], [6.486, 2.162, -5.35], [6.486, 6.486, -5.35], [2.162, 2.162, -5.35], [2.162, 6.486, -5.35], [6.486, 4.324, -3.822], [6.486, 8.647, -3.822], [2.162, 4.324, -3.822], [2.162, 8.647, -3.822], [0.0, 0.0, -2.293], [0.0, 4.324, -2.293], [4.324, 0.0, -2.293], [4.324, 4.324, -2.293], [0.0, 2.162, -0.764], [0.0, 6.486, -0.764], [4.324, 2.162, -0.764], [4.324, 6.486, -0.764], [2.162, 6.486, 0.764], [2.162, 2.162, 0.764], [6.486, 6.486, 0.764], [6.486, 2.162, 0.764], [2.162, 8.647, 2.293], [2.162, 4.324, 2.293], [6.486, 8.647, 2.293], [6.486, 4.324, 2.293], [4.324, 4.324, 3.822], [4.324, 0.0, 3.822], [8.647, 4.324, 3.822], [8.647, 0.0, 3.822], [4.324, 6.486, 5.35], [4.324, 2.162, 5.35], [8.647, 6.486, 5.35], [8.647, 2.162, 5.35], [6.49, 2.134, 6.873], [6.481, 6.513, 6.873], [2.167, 2.183, 6.876], [2.156, 6.462, 6.876], [6.482, 4.323, 8.344], [2.162, 8.645, 8.366], [6.486, -0.001, 8.442], [2.159, 4.323, 8.449], [8.598, 4.528, 9.922], [4.364, 4.116, 9.925], [4.275, 8.427, 9.941], [0.05, 0.216, 9.94], [4.766, 6.249, 11.447], [8.201, 2.394, 11.441], [4.085, 1.941, 11.44], [0.231, 6.702, 11.441], [5.628, 1.696, 13.658], [7.325, 6.937, 13.658], [2.931, 2.517, 13.79], [1.376, 6.117, 13.791], [3.921, 5.157, 13.8], [0.382, 3.478, 13.795], [4.723, 7.75, 13.814], [8.224, 0.887, 13.808], [6.475, 4.318, 13.877], [2.149, 8.641, 13.956], [2.15, 4.318, 15.567], [6.475, 8.644, 15.569], [3.914, 0.879, 15.633], [0.389, 7.757, 15.633], [7.328, 2.575, 15.625], [5.623, 6.061, 15.63], [8.209, 5.178, 15.626], [4.746, 3.454, 15.626], [3.007, 6.913, 15.674], [1.29, 1.723, 15.672], [0.424, 3.462, 17.476], [5.617, 1.717, 17.476], [2.152, -0.006, 17.483], [7.335, 6.918, 17.476], [3.878, 5.174, 17.479], [1.281, 6.035, 17.487], [6.475, 4.317, 17.472], [3.022, 2.602, 17.477], [8.185, 0.85, 17.474], [4.763, 7.785, 17.479], [8.199, 5.18, 19.323], [4.744, 3.447, 19.315], [1.281, 1.728, 19.296], [6.48, 8.642, 19.329], [3.025, 6.914, 19.317], [2.153, 4.316, 19.32], [7.338, 2.588, 19.316], [3.883, 0.86, 19.315], [0.42, 7.777, 19.316], [5.612, 6.046, 19.313], [0.429, 3.435, 21.155], [5.61, 1.724, 21.164], [2.144, 0.012, 21.15], [7.328, 6.916, 21.156], [3.895, 5.176, 21.151], [1.286, 6.047, 21.147], [6.467, 4.319, 21.154], [3.012, 2.582, 21.156], [8.212, 0.866, 21.159], [4.754, 7.773, 21.156]]}}], "notes_on_the_results": {"notes": ["the calculated gap is 0.2 to 0.4 eV narrower than the measured one"]}, "run_times": ["structure search with the learned potential PET-MAD (130 atoms): 763 s on 16 vCPUs (AMD EPYC).", "r²SCAN relaxation in our DFT code (130 atoms): 126 s on 16 vCPUs (AMD EPYC).", "r²SCAN single point in our DFT code (130 atoms): 3,737 s on 16 vCPUs (AMD EPYC)."]}